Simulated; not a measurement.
{"formula": "Ba3Zn8In3", "space_group": "Immm", "property": "optical response and colour of a metal", "method": {"name": "r²SCAN", "program": "dft", "known_error": "In our tests on 21 metals, its reflectance near 633 nm missed the measured one by 4 percentage points in the median, but by 19 to 28 in copper, TiN and AuAl₂, and in an earlier test by 38 in VN."}, "notes": ["The spectrum is that of independent particles, without local fields or spin–orbit coupling. The free electrons' damping isn't calculated, but taken as 0.1 eV. The transitions between bands are smeared by 0.1 eV, and their lifetimes, which would smooth peaks and dips, are left out.", "A reflectance is a flat surface's at normal incidence, and the colour is that of its mirror reflection in daylight. They and ε are means over polarisations. The film is free-standing and has that mean ε, and the sunlight is AM1.5G. The sphere is far smaller than the wavelength, and a value for a range is a mean over photon energy.", "The lowest plasmon is taken as the first energy at which ε₁ rises through zero with an ε₂ under 2, or under 5 if that zero is sharp. The strongest peak of energy loss can lie far higher. Over 8 eV ε₁ often grazes zero, so the plasmon can be many eV wide, and another zero could have counted. Its energy hasn't been tested against measurement."], "values": {"unscreened_plasma_energy_of_free_electrons_eV": 3.58, "least_unscreened_plasma_energy_over_polarisations_eV": 3.13, "polarisation_of_plasmon_and_onset": "along a", "lowest_plasmon_eV": 10.63, "interband_onset_eV": null, "reflectance_percent": {"450 nm": 65, "550 nm": 67, "633 nm": 68, "650 nm": 68}, "permittivity_at_633_nm": {"ε1": -12, "ε2": 21}, "interband_ε2": {"0.5 eV": 84, "0.75 eV": 61, "1 eV": 45, "1.25 eV": 39, "1.5 eV": 33, "2 eV": 20, "3 eV": 9.7, "5 eV": 4.2}, "plasmonic_quality_−ε1/ε2_at_633_nm": 0.59, "colour_CIELAB": {"L*": 86, "a*": 0, "b*": 1, "C*": 1}, "sunlight_absorbed_by_an_opaque_piece_percent": 31, "daylight_through_a_10_nm_film_percent": 22, "width_of_hyperbolic_range_eV": 0.0, "absorption_of_a_small_sphere_in_water_um2_per_um3": {"400 to 700 nm": 16, "700 to 1350 nm": 3.8}, "mean_interband_ε2_from_800_to_2500_nm": 50}, "structure": {"cell": {"a": 4.77, "b": 9.715, "c": 14.476}, "sites": [["Ba", "2a", 0, 0, 0], ["Ba", "4i", 0, 0, 0.3019], ["Zn", "8l", 0, 0.2672, 0.1525], ["Zn", "8l", 0, 0.3628, 0.3346], ["In", "2d", 0.5, 0, 0.5], ["In", "4h", 0, 0.2119, 0.5]], "relaxed_in": "r²SCAN", "starting_structure": "a calculated one from the Alexandria database"}, "ground_state": {"method": "r²SCAN", "program": "dft", "energy_above_hull_meV_per_atom": 139, "magnetic_order": "none"}, "notes_on_the_results": {"notes": ["The free electrons' plasma energy is 3.58 eV (4.0 along a, 3.1 along b and 3.6 along c). The plasmon is given for light polarised along a, where the crystal conducts best. With the transitions between bands, the lowest plasmon lies at 10.63 eV, where that polarisation's ε₁ rises through zero and ε₂, with the free electrons' part, is 0.61.", "For light polarised along a, the ε₂ of the transitions between bands is already over 1 at 0.3 eV, the lowest energy that is looked at, so no onset is given. A clear window, in which it stays under 1 just above the plasmon, is looked for only where the plasmon lies under 5 eV.", "At 633 nm, depending on the polarisation, it reflects 68% along a, 70% along b and 66% along c, a contrast of 4 points.", "The absorption of a small sphere of it in water has no strong, clear peak between 0.5 and 5 eV, but rises to 123 μm² per μm³ by 5 eV. The sphere's plasmon needs ε₁ near −3.5 and a small ε₂."]}, "run_times": {"this_property": ["r²SCAN single point with independent-particle optics (14 atoms, 189 k-points, 193 bands, k·p interpolation between the k-points): 5.1 min on 4 vCPUs (Intel Xeon)."]}}